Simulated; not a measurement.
{"formula": "BiRuSe", "space_group": "P2_1/c", "property": "point defect", "of": {"defect": "As on Se's site"}, "method": {"name": "HSE06 supercell at one k-point, with the atoms held where r²SCAN left them after a search in PBEsol, and corrected for its size", "program": "VASP 6.6.1, with our DFT code for the band gap and the permittivities, and pydefect 0.10.1 for the correction"}, "notes": ["Charges from +1 to −1 were calculated, in a supercell of 48 atoms whose images lie 9.7 Å apart. There, at one mean-value k-point, away from Γ, VASP relaxed nine defect structures with PBEsol, and then, with r²SCAN, the best at each charge that the defect held. A relaxation stops, often at its first step in the second functional, once it is predicted to gain under 4 meV more in the first or 8 meV in the second, and that gain is counted. One that runs out of steps may have up to 50 meV left. The size correction (after Kumagai and Oba) uses a static permittivity of 35 to 39 by axis.", "Only the nearest neighbours are listed, so longer bonds may be left out.", "The remaining notes are on the crystal's structure and ground state.", "Without spin–orbit coupling, the gap in r²SCAN of a compound of Pb, Bi or Po can be far wider than the real one, as it is in PbTe and Bi₂Te₃."], "caution": "Some of these results are doubtful; see the notes after them.", "values": {"host_band_gap_eV": 0.94, "stable_charges": [0, -1], "further_charges_may_be_stable": true, "transition_levels": [{"charges": "0/-1", "above_valence_band_eV": null, "below_conduction_band_eV": null}]}, "structure": {"cell": {"a": 6.55, "b": 6.444, "c": 6.568, "beta": 113.34}, "sites": [["Bi", "4e", 0.145, 0.1375, 0.3749], ["Ru", "4e", 0.2966, 0.5123, 0.3024], ["Se", "4e", 0.3524, 0.6356, 0.6761]], "relaxed_in": "r²SCAN", "starting_structure": "a calculated one, made by putting other elements into a structure from the Materials Project or the Crystallography Open Database and relaxing it with the learned potential PET-OMat"}, "ground_state": {"method": "r²SCAN", "program": "our DFT code", "energy_above_hull_meV_per_atom": 0, "magnetic_order": "none"}, "notes_on_the_results": {"notes": ["VASP then ran HSE06 on four of the defect's structures and on the perfect cell, with the atoms held. Those are the states that were stable in r²SCAN or might become so, and the hybrid hasn't tested any other charge. The valence-band top is the perfect cell's highest level, moved by r²SCAN's step from its k-point to the true top, and the gap of 0.9 eV is HSE06's by our DFT code. These values leave out spin–orbit coupling, which narrows the ground state's gap by 0.05 eV.", "A carrier is widely spread in the hybrid. In so small a cell its exchange with itself and the size correction then make its level too deep, so that isn't settled. In our tests such acceptors came out 0.15 to 0.35 eV deeper than measured.", "A charge of +1 isn't counted, since its last carriers are probably the band's own, which only so small a cell holds near the defect.", "As the Fermi level rises through the gap, the defect's charge seems to go from +1 to 0, then −1. (+1/0) isn't settled, and came out 0.07 eV above the valence-band top and 0.88 eV below the conduction-band bottom. (0/−1) isn't settled, and came out 0.09 eV above the valence-band top and 0.85 eV below the conduction-band bottom.", "Counting from the valence-band top, the study from r²SCAN's energies, in the same gap, has (0/−1) shallow, under 0.01 eV from the valence-band top by a hydrogen-like model.", "At a charge of −1, it has 3 Ru at 2.46 Å and 1 Bi at 2.79 Å, where Se had 3 Ru at 2.44 to 2.49 Å and 1 Bi at 2.84 Å. At a charge of 0, with one unpaired electron and 34% of the atoms' spin on two Ru, it has 3 Ru at 2.44 to 2.50 Å and 1 Bi at 2.81 Å, where Se had 3 Ru at 2.44 to 2.49 Å and 1 Bi at 2.84 Å. At a charge of +1, it has 3 Ru at 2.39 Å, where Se had 3 Ru at 2.44 to 2.49 Å and 1 Bi at 2.84 Å (of which 1 Bi is now 3.19 Å away), and lies 0.3 Å off the site.", "At a charge of +1 and 0 a carrier has a wide orbital, which in so small a cell gains up to 0.13 eV too much by exchange with itself, so it may be bound that much less."], "on_the_method": {"known_error": "Only two deep acceptors' levels were checked, which were 0.06 and 0.13 eV deeper than measured."}}, "run_times": {"this_property": ["Our DFT code, r²SCAN single point (12 atoms, 40 k-points): 11 s on 4 vCPUs (AMD EPYC).", "Our DFT code, HSE06 single point with band energies (12 atoms, 64 k-points, bands at 6 k-points): 3.3 min on 16 vCPUs (AMD EPYC).", "Our DFT code, HSE06 single point (12 atoms, 64 k-points): 2.4 min on 16 vCPUs (AMD EPYC).", "Our DFT code, r²SCAN single point with band energies (12 atoms, 80 k-points, bands at 4 k-points): 16 s on 4 vCPUs (AMD EPYC).", "Our DFT code, r²SCAN DFPT Γ-point phonons, permittivity and Born charges with their ground state (12 atoms, 150 k-points, further k-points of its own for the field's response): 4.4 min on 16 vCPUs (AMD EPYC).", "pydefect, finite-size charge corrections, 10 runs: 2 to 3 s each on 4 vCPUs (AMD EPYC), summing to 23 s.", "Its runs, timed or not, include those on the perfect crystal, and the semilocal search for the defect's structures."]}}